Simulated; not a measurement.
{"formula": "V2O5", "space_group": "Pmmn", "property": "Bader charges", "method": {"name": "r²SCAN+rVV10, with Bader's analysis of the density", "program": "our DFT code", "known_error": "In our tests on over 100 crystals, our DFT code's and VASP's mean charges of an element differed by 0.01 e in the median, and by about 0.3 e at most, in perchlorates, where our DFT code's match a calculation with all the electrons."}, "notes": ["Sites are numbered by element in the order of the structure's list, and are given only where an element's atoms differ by 0.05 e or more.", "A Bader charge is not an oxidation state: in a salt it's usually smaller, and in an alloy it also counts how the atoms share the space.", "Our own script averages the atoms' charges, and gives any maximum of the density on a bond between two like atoms of a non-metal or metalloid to those atoms.", "The remaining notes are on the crystal's structure and ground state.", "A real form can lie above another if it is made at high pressure or temperature. DFT can also misrank two forms, as r²SCAN puts rutile above anatase, and hcp Co above bcc.", "In our tests on thirteen oxides of pentavalent V, the gap in r²SCAN was from 13% narrower than the measured one to 30% wider, and more often wider."], "caution": "The crystal's structure or ground state is in some doubt; see the notes after the results.", "structure": {"origin_choice": 2, "cell": {"a": 3.535, "b": 11.563, "c": 4.222}, "sites": [["V", "4e", 0.25, 0.1018, 0.1119], ["O", "2a", 0.25, 0.25, 0.0065], ["O", "4e", 0.25, 0.1032, 0.4853], ["O", "4e", 0.25, 0.5687, 0.9962]], "relaxed_in": "r²SCAN+rVV10", "starting_structure": "a measured one from the Crystallography Open Database"}, "values": {"mean_charges_e": {"V": 2.32, "O": -0.93}, "charges_of_unlike_sites_e": {"O1": -0.97, "O2": -0.74, "O3": -1.09}, "mean_basin_volumes_Å3": {"V": 6.8, "O": 14.2}}, "ground_state": {"method": "r²SCAN+rVV10", "program": "our DFT code", "energy_above_hull_meV_per_atom": 13, "magnetic_order": "none"}, "notes_on_the_results": {"notes": ["The remaining notes are on the crystal's structure and ground state.", "The crystal's relaxation began in space group Pmn2_1 with 14 atoms in the primitive cell, and ended within 0.03 Å of the higher symmetry of space group Pmmn.", "The crystal lies 13 meV per atom above another structure of this formula, one from our own calculations in space group P4/n."]}, "run_times": {"this_property": ["Our DFT code, r²SCAN+rVV10 single point with Bader charges (14 atoms, 224 k-points): 25 s on 4 vCPUs (Intel Xeon)."]}}